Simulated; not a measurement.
{"formula": "HfPt2Au", "space_group": "P4/mmm", "property": "electric field gradients and quadrupole couplings", "method": {"name": "r²SCAN", "program": "dft", "known_error": "These runs use's own PAW data, which differ from the ground state's."}, "notes": ["The gradients are for atoms at rest. Vzz is the tensor's principal value of largest size. A coupling is the size of eQVzz/h, for the isotope's tabulated quadrupole moment Q (Stone, IAEA, INDC(NDS)-0833, 2021).", "Spin–orbit coupling is left out, which can move the gradients at and beside Hf, Pt and Au. In our tests it moved some heavy elements' by next to nothing, and Bi's in Bi₂Se₃ by over half.", "We haven't compared a gradient at Pt with measurement, so the known error doesn't cover it."], "caution": "Some of these results are doubtful; see the notes after them.", "structure": {"cell": {"a": 3.466, "c": 5.693}, "sites": [["Hf", "1a", 0, 0, 0], ["Pt", "2h", 0.5, 0.5, 0.2481], ["Au", "1b", 0, 0, 0.5]], "relaxed_in": "r²SCAN", "starting_structure": "a calculated one from the Alexandria database"}, "values": {"sites": {"Hf": {"Vzz_1e21_V_per_m2": 8.05, "asymmetry": 0.0, "isotope": "177Hf", "quadrupole_coupling_size_MHz": 656, "highest_NQR_line_MHz": 140}, "Pt": {"Vzz_1e21_V_per_m2": -17.1, "asymmetry": 0.0}, "Au": {"Vzz_1e21_V_per_m2": 19.5, "asymmetry": 0.0, "Vzz_axis": "along c (towards a neighbouring Hf)", "isotope": "197Au", "quadrupole_coupling_size_MHz": 257, "highest_NQR_line_MHz": 129}}}, "ground_state": {"method": "r²SCAN", "program": "dft", "energy_above_hull_meV_per_atom": 64, "magnetic_order": "none"}, "notes_on_the_results": {"notes": ["By Löwdin's projections in the DFT code, Au's d orbitals hold 9.66 electrons, and dxy + dx²−y² − (dxz + dyz)/2 − dz² is +0.10, with z along the axis of Vzz. These counts move charge from anions to cations, so they compare only between sites with like neighbours, and to about 0.03 electron. A positive imbalance makes Vzz more positive, but uneven p orbitals, which aren't counted, often outweigh it.", "The gradient at Pt is what is left of large parts that cancel.", "The gradient at Au is less sure than the known error says. Those of linear gold(I) were 11 to 38% too small, and those of square-planar gold(III) up to 1.9 mm/s off, most of all where the measured one is near zero.", "At Hf and Pt, a coarser mesh of k-points may change the gradient by up to a quarter, or by 0.04 × 10²¹ V/m² where it is small."]}, "run_times": {"this_property": ["r²SCAN single point with electric field gradients (4 atoms, 14,336 k-points): 2.1 min on 4 vCPUs (Intel Xeon).", "r²SCAN single point with electric field gradients on a coarser k-mesh as a check (4 atoms, 5,776 k-points): 48 s on 4 vCPUs (Intel Xeon).", "r²SCAN single point (4 atoms, 3,072 k-points): 42 s on 4 vCPUs (Intel Xeon).", "Together these used 14 vCPU-minutes."]}}